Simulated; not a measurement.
{"formula": "Al2Te3", "space_group": "Cc", "property": "electric field gradients and quadrupole couplings", "method": {"name": "r²SCAN+rVV10", "program": "dft", "known_error": "In our tests on 74 crystals, 83 quadrupole couplings of various elements lay typically 10% from the measured ones, and within 25% four times in five, though small ones can be far off."}, "notes": ["The gradients are for atoms at rest. Vzz is the tensor's principal value of largest size. A coupling is the size of eQVzz/h, for the isotope's tabulated quadrupole moment Q (Stone, IAEA, INDC(NDS)-0833, 2021). A site's number counts its element's sites in the structure's order.", "Spin–orbit coupling is left out, which can move the gradients at and beside Te. In our tests it moved some heavy elements' by next to nothing, and Bi's in Bi₂Se₃ by over half.", "The remaining notes are on the crystal's structure and ground state.", "The gap in r²SCAN+rVV10 is typically 20 to 30% too narrow, by our tests.", "With spin–orbit coupling a gap in r²SCAN+rVV10 is usually too narrow, so it needn't be nearer the real one than the gap without."], "structure": {"cell": {"a": 7.265, "b": 12.728, "c": 7.241, "beta": 108.63}, "sites": [["Al", "4a", 0, 0.0856, 0], ["Al", "4a", 0.0299, 0.2511, 0.5024], ["Te", "4a", 0.1306, 0.4175, 0.3615], ["Te", "4a", 0.1416, 0.2595, 0.89], ["Te", "4a", 0.1654, 0.0783, 0.3856]], "relaxed_in": "r²SCAN+rVV10", "starting_structure": "a calculated one from the Alexandria database"}, "values": {"sites": {"Al1": {"Vzz_1e21_V_per_m2": -1.67, "asymmetry": 0.22, "Vzz_axis": "towards a neighbouring Te", "isotope": "27Al", "quadrupole_coupling_size_MHz": 5.91, "highest_NQR_line_MHz": 1.76}, "Al2": {"Vzz_1e21_V_per_m2": -1.5, "asymmetry": 0.32, "Vzz_axis": "towards a neighbouring Te", "isotope": "27Al", "quadrupole_coupling_size_MHz": 5.33, "highest_NQR_line_MHz": 1.57}, "Te1": {"Vzz_1e21_V_per_m2": -36.6, "asymmetry": 0.53}, "Te2": {"Vzz_1e21_V_per_m2": -25.4, "asymmetry": 0.06}, "Te3": {"Vzz_1e21_V_per_m2": -23.3, "asymmetry": 0.05}}}, "ground_state": {"method": "r²SCAN+rVV10", "program": "dft", "energy_above_hull_meV_per_atom": 0, "magnetic_order": "none"}, "notes_on_the_results": {"notes": ["By Löwdin's projections, Al1's p orbital along the axis of Vzz holds 0.64 electrons, and the two across it 0.59 each on average; Al2's p orbital along the axis of Vzz holds 0.64 electrons, and the two across it 0.60 each on average. These counts move charge from anions to cations, so they compare only between sites with like neighbours, and to about 0.03 electron. In our tests an imbalance of under 0.2 electron followed the gradient poorly."]}, "run_times": {"this_property": ["r²SCAN+rVV10 single point with electric field gradients (10 atoms, 5×5×5 k-mesh): 10 s on 16 vCPUs (AMD EPYC).", "r²SCAN+rVV10 single point (10 atoms, 5×5×5 k-mesh): 14 s on 16 vCPUs (AMD EPYC).", "Together these used 6.4 vCPU-minutes."]}}